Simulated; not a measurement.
{"formula": "Ba2RhPd3As4", "space_group": "P-4m2", "property": "plasma frequency and Fermi velocity", "method": {"name": "r²SCAN", "program": "The DFT code and BoltzTraP2 26.3.1", "known_error": "In our tests on 28 metals, its plasma frequencies missed the measured ones by 13% in the median and were mostly too high, most of all in the magnets Fe and FeSn, at 1.7 and 2.6 times the measured."}, "notes": ["BoltzTraP2 interpolated the bands from 1617 irreducible k-points. The sums over the Fermi surface are at 300 K, without spin–orbit coupling. The plasma frequency is Drude's, unscreened. All electrons are taken to have one mean free path λ, which isn't calculated. Correlations that make electrons heavier are left out."], "values": {"plasma_frequency_eV": 4.05, "rms_fermi_velocity_1e5_m_per_s": 4.81, "resistivity_times_mean_free_path_1e-16_ohm_m2": 15.7, "lowest_plasma_frequency_eV": 1.16, "highest_plasma_frequency_eV": 4.89, "resistivity_times_mean_free_path_along_best_axis_1e-16_ohm_m2": 10.9, "resistivity_times_mean_free_path_along_worst_axis_1e-16_ohm_m2": 130}, "structure": {"cell": {"a": 4.543, "c": 10.171}, "sites": [["Ba", "2g", 0, 0.5, 0.2552], ["Rh", "1a", 0, 0, 0], ["Pd", "1b", 0.5, 0.5, 0], ["Pd", "2g", 0, 0.5, 0.6144], ["As", "1c", 0.5, 0.5, 0.5], ["As", "1d", 0, 0, 0.5], ["As", "2g", 0, 0.5, 0.8836]], "relaxed_in": "r²SCAN", "starting_structure": "a calculated one from the Alexandria database"}, "ground_state": {"method": "r²SCAN", "program": "dft", "energy_above_hull_meV_per_atom": 58, "magnetic_order": "none"}, "notes_on_the_results": {"notes": ["The plasma frequency is 4.89 eV in the ab plane and 1.16 along c, with a root mean square of 4.05. On their own k-mesh, these sums have 0.57 states per eV and atom at the Fermi level.", "The resistivity times λ is 10.9 × 10⁻¹⁶ Ω m² in the ab plane and 130 along c, with a harmonic mean of 15.7."]}, "run_times": {"this_property": ["r²SCAN single point with band energies (10 atoms, 216 k-points, bands at 50 k-points): 20 s on 4 vCPUs (AMD EPYC).", "r²SCAN single point with band energies, 9 runs (10 atoms, 216 k-points): from 16 s (bands at 105 k-points) to 68 s (bands at 320 k-points) on 16 vCPUs (AMD EPYC), summing to 5.5 min.", "BoltzTraP2, band interpolation and Boltzmann transport, 5 runs (10 atoms): from 6 s (5 bands, 50 irreducible k-points) to 21 s (6 bands, 1,617 irreducible k-points) on 4 vCPUs (AMD EPYC), summing to 50 s.", "Together these used 93 vCPU-minutes."]}}